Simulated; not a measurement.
{"formula": "Cd2(SeO3)F2", "space_group": "Pnma", "property": "lattice thermal conductivity", "of": {"temperature_K": 600}, "method": {"name": "the phonons' Boltzmann equation with three-phonon, four-phonon and isotope scattering, and wave-like tunnelling between branches, on forces from r²SCAN", "program": "The DFT code, phono3py 4.13 and FourPhonon 1.3, with our own scripts for the force constants", "known_error": "In our tests near 300 K, some in PBEsol, crystals that were too anharmonic for this method or had imaginary modes came out at 0.3 to 4 times the measured value."}, "notes": ["Wavevectors q are in the reciprocal axes of the conventional cell.", "The remaining notes are on the crystal's structure and ground state.", "The gap in r²SCAN is typically 20 to 30% too narrow, by our tests."], "caution": "Some of these results are doubtful; see the notes after them.", "values": {"conductivity_W_per_m_K": null}, "structure": {"cell": {"a": 7.857, "b": 10.605, "c": 5.765}, "sites": [["Cd", "8d", 0.0958, 0.0687, 0.2492], ["Se", "4c", 0.3243, 0.25, 0.8563], ["O", "4c", 0.1798, 0.25, 0.0823], ["O", "8d", 0.0499, 0.6256, 0.4288], ["F", "8d", 0.1564, 0.5522, 0.9361]], "relaxed_in": "r²SCAN", "starting_structure": "a measured one from the Crystallography Open Database"}, "ground_state": {"method": "r²SCAN", "program": "dft", "energy_above_hull_meV_per_atom": 0, "magnetic_order": "none"}, "notes_on_the_results": {"notes": ["The conductivity isn't settled, since at 600 K the calculated widths of its phonons are on average 9.8% of their frequencies, and we trust this perturbation theory only up to 8%. The fitted force constants give no imaginary phonon.", "The solution itself came to 1.12 W/(m K), as a mean over directions. That and the figures below may be far off, and count as no values. In our tests, crystals that were too anharmonic mostly came out at 0.4 to 0.9 times their measured conductivities, but CuI at 4 times. The force constants were fitted to the forces in 46 randomly displaced supercells, with Born charges found by perturbation theory with r²SCAN.", "By direction, the solution came to 1.07 W/(m K) along a, 1.38 along b and 0.91 along c.", "The heat capacity is 2.61 MJ/(m³ K). In displacements as large as classical thermal motion's, the cubic forces are 25% of the harmonic ones. The strongest bonds set that figure, which says little of a loosely held atom. Over all the modes, most of which carry little heat, the phonons' widths are on average 9.8% of their frequencies. Four-phonon collisions make 24% of the scattering of those that carry the heat.", "Half of the heat is carried by phonons below 35 cm⁻¹, and nine tenths below 175, in a spectrum that reaches 824 and whose widest gap runs from 491 to 665. Half is carried by free paths of over 11 nm, in modes that hold 0.52% of the heat capacity. Half is carried by phonons that are faster than 1.9 km/s, and half by those that live longer than 5.1 ps. These medians follow whichever modes still carry the heat, so more scattering can raise them.", "By frequency, in steps of 50 cm⁻¹ from zero, the shares of the heat are 74, 11, 4, 4, 1, 1, 2 and 1%, with 5% above 400. By branch, counted from the lowest at each wavevector, the first 6 carry 30, 26, 15, 4, 3 and 1%, and the other 90 together 22%.", "These are the 8 modes with the largest shares of the heat on this mesh of 175 wavevectors, each with its number of equivalent wavevectors, its frequency, speed and lifetime, and their joint share: branch 1 at q = (0, 1/5, 0), ×2, 12 cm⁻¹, 1.9 km/s, 51 ps, 3.9%; branch 1 at q = (0, 0, 1/7), ×2, 16 cm⁻¹, 1.9 km/s, 24 ps, 2.8%; branch 2 at q = (1/5, 1/5, 0), ×4, 27 cm⁻¹, 2.4 km/s, 9.7 ps, 2.8%; branch 1 at q = (1/5, 0, 0), ×2, 17 cm⁻¹, 1.9 km/s, 25 ps, 2.8%; branch 2 at q = (1/5, 0, 0), ×2, 18 cm⁻¹, 2.1 km/s, 20 ps, 2.8%; branch 1 at q = (0, 1/5, 1/7), ×4, 20 cm⁻¹, 1.9 km/s, 16 ps, 2.7%; branch 2 at q = (1/5, 1/5, 1/7), ×8, 31 cm⁻¹, 2.2 km/s, 6.0 ps, 2.5%; branch 3 at q = (0, 1/5, 0), ×2, 28 cm⁻¹, 4.3 km/s, 6.3 ps, 2.4%. The modes nearest Γ also stand for the longer waves that the mesh misses, so their shares, and those of the lowest frequencies, depend on the mesh. The four-phonon rates are sampled at random, so the lifetime and share of a mode that is scattered mostly that way can be far off.", "It would be 21% higher without four-phonon scattering, the same with one isotope of each element, and the same by relaxation times, which treat every collision as resisting the flow. Tunnelling between modes gives 42% of it, or 0.47 W/(m K), which is left out of the shares of the heat above. Our own correction for the longest sound waves, which phono3py's mesh samples poorly, gives 10% of the conductivity. In grains of 100 nm, whose walls scatter every phonon, it is 1.02 W/(m K), or 91% as much. That includes 0.47 W/(m K) of tunnelling, which was calculated again with the walls' scattering added to the modes' widths. Of the heat in those grains, tunnelling aside, half is carried below 37 cm⁻¹ and nine tenths below 198, and the lowest three branches carry 66%. With tunnelling, the conductivity within such a grain is 0.96 W/(m K) along a, 1.27 along b and 0.83 along c. Tunnelling isn't calculated again for the mean values without four-phonon scattering and with one isotope of each element, but is held at 0.47 W/(m K).", "By the fitted force constants, the lowest optical mode at Γ is 41 cm⁻¹, with 74% of its kinetic energy on Cd and 10% on Se; and the lowest mode of the waves that double the cell, at q = (0, 1/2, 0), is 30 cm⁻¹, moving the atoms mostly along a, with 64% of its kinetic energy on Cd and 17% on Se. Under 40 cm⁻¹ the fit can be off by tens of cm⁻¹, and can hide a weak instability. A mode can be low because its atoms are heavy, so these shares needn't show which atom is held most loosely.", "At 600 K its phonons are strongly damped. Heat then also shifts their frequencies, which is left out, and can change the value by a third or more.", "A separate calculation of its harmonic spectrum, by frozen waves, found no imaginary mode at its own wavevectors."]}, "run_times": {"this_property": ["Drawing of randomly displaced supercells: 2 s on 4 vCPUs (AMD EPYC).", "r²SCAN single point, 50 runs: from 11 s (96 atoms, 2 k-points) to 2.4 min (160 atoms, 6 k-points) on 16 vCPUs, summing to 36 min.", "r²SCAN DFPT permittivity and Born charges with their ground state (32 atoms, 24 k-points, further k-points of its own for the field's response): 40 s on 16 vCPUs (Intel Xeon).", "phono3py and FourPhonon, phonon Boltzmann transport with three-phonon scattering and randomly sampled four-phonon processes, after a fit of force constants to given forces (32 atoms, 175 three-phonon q-points): 6.2 min on 16 vCPUs (Intel Xeon).", "Together these used 11 vCPU-hours."]}}